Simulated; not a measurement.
{"series": "Capture at the (-1/-2) level of Nb on a cation's site, in several hosts", "what_changes": "the host", "about": "These values are gathered from the members' own records, and the series may have further members that aren't given here. A pair of members is compared in the methods that have both. The methods disagree on it if two put it in opposite orders, each by more than any stated margin, and it's otherwise too close to tell if one is within that margin. Signs are counted likewise. A percentage is null where the mean size is within the margin. Agreement between methods doesn't show that they're right.", "quantities": [{"quantity": "the level above the valence band, in eV", "methods_and_checks": ["DFT, in supercells of 120 to 224 sites, with the screened hybrid HSE06, r²SCAN with 1/ε∞ of exact exchange (DD-r²SCAN), the middle-range hybrid HISS and plain r²SCAN. Each has its own band edges and its own curves, along the line between the two charges' minima. A small v is a vacancy. HSE06's levels passed their lab check, missing 55 measured ones, mostly in Si, Ge and GaN, by 0.13 eV on average (10% of the gap), while HISS's and r²SCAN's failed it. HSE06's differences within a host missed by 0.14 eV, nearly their own mean size, its only three in oxides were about 0.4 eV too shallow, and no gate oxide or silicon nitride was checked."], "members": [{"member": "Nb_Si in β-Si₃N₄", "HSE06": 5.14, "DD-r²SCAN": 5.86, "HISS": 5.9, "r²SCAN": 4.47}, {"member": "Nb_Si in α-quartz SiO₂", "note": "Its own record has further notes.", "HSE06": 7.27, "DD-r²SCAN": 9.51, "HISS": 8.33, "r²SCAN": 6.29}], "agreement": {"margin": 0.03, "all methods": {"on_each_member's_sign": {"agree": 2, "disagree": 0}, "on_each_pair's_order": {"agree": 1, "disagree": 0}}, "DD-r²SCAN against HSE06": {"on_each_member's_sign": {"agree": 2, "disagree": 0}, "on_each_pair's_order": {"agree": 1, "disagree": 0}, "mean_difference": 1.48, "mean_absolute_difference_as_percent_of_the_mean_size": 23.9, "mean_absolute_difference_in_changes_between_members_as_percent_of_their_mean_size": 71.4}, "HISS against HSE06": {"on_each_member's_sign": {"agree": 2, "disagree": 0}, "on_each_pair's_order": {"agree": 1, "disagree": 0}, "mean_difference": 0.91, "mean_absolute_difference_as_percent_of_the_mean_size": 14.7, "mean_absolute_difference_in_changes_between_members_as_percent_of_their_mean_size": 14.1}, "r²SCAN against HSE06": {"on_each_member's_sign": {"agree": 2, "disagree": 0}, "on_each_pair's_order": {"agree": 1, "disagree": 0}, "mean_difference": -0.825, "mean_absolute_difference_as_percent_of_the_mean_size": 13.3, "mean_absolute_difference_in_changes_between_members_as_percent_of_their_mean_size": 14.6}}}, {"quantity": "the mean of the two charges' relaxation energies, in eV", "methods_and_checks": ["DFT, in supercells of 120 to 224 sites, with the screened hybrid HSE06, r²SCAN with 1/ε∞ of exact exchange (DD-r²SCAN), the middle-range hybrid HISS and plain r²SCAN. Each has its own band edges and its own curves, along the line between the two charges' minima. A small v is a vacancy. These missed their lab check: 20 in HSE06, mostly in GaN, were too large by 0.17 eV on average (53% of their mean), as an offset and not a factor, though changes within a host were good to 28%."], "members": [{"member": "Nb_Si in β-Si₃N₄", "HSE06": 1.04, "DD-r²SCAN": 1.1, "HISS": 1.07, "r²SCAN": 1.04}, {"member": "Nb_Si in α-quartz SiO₂", "note": "Its own record has further notes. HSE06's, DD-r²SCAN's, HISS's and r²SCAN's rest on an extended curve."}]}, {"quantity": "the classical barrier to capturing an electron, in eV, where the level is in the gap and the curves give one under 2.5", "methods_and_checks": ["DFT, in supercells of 120 to 224 sites, with the screened hybrid HSE06, r²SCAN with 1/ε∞ of exact exchange (DD-r²SCAN), the middle-range hybrid HISS and plain r²SCAN. Each has its own band edges and its own curves, along the line between the two charges' minima. A small v is a vacancy. These missed their lab check: half of 16 in HSE06 were 0.12 to 2.3 eV where the measured activation energy is under 0.09, so a high one doesn't show that the real capture is slow."], "members": [{"member": "Nb_Si in β-Si₃N₄", "HSE06": 0.02, "DD-r²SCAN": 0.01, "HISS": 0.01, "r²SCAN": 0.05}, {"member": "Nb_Si in α-quartz SiO₂", "note": "Its own record has further notes. DD-r²SCAN's rests on an extended curve."}]}]}